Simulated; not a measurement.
{"series": "Dopants on 2.08% of the S sites of 2H-WS₂ (7.7×10²⁰ cm⁻³)", "what_changes": "the dopant", "about": "These values are gathered from the members' own records, and the series may have further members that aren't given here. A pair of members is compared in the methods that have both. The methods disagree on it if two put it in opposite orders, each by more than any stated margin, and it's otherwise too close to tell if one is within that margin. Signs are counted likewise. A percentage is null where the mean size is within the margin. Agreement between methods doesn't show that they're right.", "quantities": [{"quantity": "free electrons for each dopant, with holes negative", "methods_and_checks": ["Plane-wave PAW calculations in VASP 6.6.1 (our patched build) of ordered supercells with the undoped lattice, on r²SCAN's structures (with rVV10 in a layered host), with no spin–orbit coupling. Our own script unfolds their bands onto the host's."], "members": [{"member": "C", "note": "In HSE06, r²SCAN, TASK and LAK a band edge isn't well defined.", "HSE06": 0.0, "TASK": 0.0, "LAK": 0.0}, {"member": "N", "note": "In HSE06 its carriers are neither clearly free nor clearly bound. In HSE06 a band edge isn't well defined. In r²SCAN, TASK and LAK it mixes so much with the band that its mass is rough.", "TASK": -1.0, "LAK": -1.0}, {"member": "F", "note": "It lowers its site's symmetry to the point group m. Another site or form lies close, and the other methods might prefer it. In r²SCAN, TASK and LAK it has a moment. In r²SCAN, TASK and LAK other states lie between the host's edges, so the cell's own gap is narrower.", "TASK": 0.0, "LAK": 0.0}, {"member": "Si", "note": "In HSE06, r²SCAN, TASK and LAK a band edge isn't well defined.", "HSE06": 0.0, "TASK": 0.0, "LAK": 0.0}, {"member": "P", "HSE06": -1.0, "TASK": -1.0, "LAK": -1.0}, {"member": "Cl", "note": "Another site or form lies close, and the other methods might prefer it. In TASK and LAK it has a moment. In TASK and LAK its carriers are neither clearly free nor clearly bound. In TASK a band edge isn't well defined."}, {"member": "Ge", "note": "Another site or form lies close, and the other methods might prefer it. In r²SCAN, TASK and LAK it has a moment. In r²SCAN its carriers are neither clearly free nor clearly bound. In TASK and LAK other states lie between the host's edges, so the cell's own gap is narrower.", "TASK": 0.0, "LAK": 0.0}, {"member": "As", "HSE06": -1.0, "TASK": -1.0, "LAK": -1.0}, {"member": "Se", "HSE06": 0.0, "TASK": 0.0, "LAK": 0.0}, {"member": "Br", "note": "In TASK and LAK it has a moment. In r²SCAN, TASK and LAK its carriers are neither clearly free nor clearly bound. In TASK a band edge isn't well defined."}, {"member": "Sb", "HSE06": -1.0, "TASK": -1.0, "LAK": -1.0}, {"member": "Te", "HSE06": 0.0, "TASK": 0.0, "LAK": 0.0}, {"member": "I", "note": "In r²SCAN, TASK and LAK its carriers are neither clearly free nor clearly bound."}]}, {"quantity": "the gap between the cell's own filled and empty bands, at the undoped lattice, in eV", "methods_and_checks": ["Plane-wave PAW calculations in VASP 6.6.1 (our patched build) of ordered supercells with the undoped lattice, on r²SCAN's structures (with rVV10 in a layered host), with no spin–orbit coupling. Our own script unfolds their bands onto the host's. It's over the k-points that were run, and counts the dopant's own bands. It's negative where they overlap, and isn't given where the carriers are clearly free or a band is partly filled."], "members": [{"member": "C", "note": "In HSE06, r²SCAN, TASK and LAK a band edge isn't well defined.", "HSE06": 0.955, "r²SCAN": 0.616, "TASK": 0.66, "LAK": 0.633}, {"member": "N", "note": "In HSE06 its carriers are neither clearly free nor clearly bound. In HSE06 a band edge isn't well defined. In r²SCAN, TASK and LAK it mixes so much with the band that its mass is rough."}, {"member": "F", "note": "It lowers its site's symmetry to the point group m. Another site or form lies close, and the other methods might prefer it. In r²SCAN, TASK and LAK it has a moment. In r²SCAN, TASK and LAK other states lie between the host's edges, so the cell's own gap is narrower.", "r²SCAN": 0.678, "TASK": 0.894, "LAK": 0.926}, {"member": "Si", "note": "In HSE06, r²SCAN, TASK and LAK a band edge isn't well defined.", "HSE06": 0.613, "r²SCAN": 0.325, "TASK": 0.382, "LAK": 0.352}, {"member": "Cl", "note": "Another site or form lies close, and the other methods might prefer it. In TASK and LAK it has a moment. In TASK and LAK its carriers are neither clearly free nor clearly bound. In TASK a band edge isn't well defined."}, {"member": "Ge", "note": "Another site or form lies close, and the other methods might prefer it. In r²SCAN, TASK and LAK it has a moment. In r²SCAN its carriers are neither clearly free nor clearly bound. In TASK and LAK other states lie between the host's edges, so the cell's own gap is narrower.", "r²SCAN": -0.03, "TASK": 0.06, "LAK": 0.117}, {"member": "Se", "HSE06": 1.559, "r²SCAN": 1.134, "TASK": 1.356, "LAK": 1.177}, {"member": "Br", "note": "In TASK and LAK it has a moment. In r²SCAN, TASK and LAK its carriers are neither clearly free nor clearly bound. In TASK a band edge isn't well defined."}, {"member": "Te", "HSE06": 1.495, "r²SCAN": 1.08, "TASK": 1.299, "LAK": 1.125}, {"member": "I", "note": "In r²SCAN, TASK and LAK its carriers are neither clearly free nor clearly bound."}], "agreement": {"margin": 0.01, "all methods": {"on_each_member's_sign": {"agree": 5, "disagree": 1}, "on_each_pair's_order": {"agree": 15, "disagree": 0}}, "TASK against r²SCAN": {"on_each_member's_sign": {"agree": 5, "disagree": 1}, "on_each_pair's_order": {"agree": 15, "disagree": 0}, "mean_difference": 0.141, "mean_absolute_difference_as_percent_of_the_mean_size": 22.0, "mean_absolute_difference_in_changes_between_members_as_percent_of_their_mean_size": 18.4}, "LAK against r²SCAN": {"on_each_member's_sign": {"agree": 5, "disagree": 1}, "on_each_pair's_order": {"agree": 15, "disagree": 0}, "mean_difference": 0.0878, "mean_absolute_difference_as_percent_of_the_mean_size": 13.6, "mean_absolute_difference_in_changes_between_members_as_percent_of_their_mean_size": 18.6}, "HSE06 against r²SCAN": {"on_each_member's_sign": {"agree": 4, "disagree": 0}, "on_each_pair's_order": {"agree": 6, "disagree": 0}, "mean_difference": 0.367, "mean_absolute_difference_as_percent_of_the_mean_size": 46.5, "mean_absolute_difference_in_changes_between_members_as_percent_of_their_mean_size": 16.8}}}, {"quantity": "the change in the gap between the host's band edges, at the undoped lattice, in eV", "methods_and_checks": ["Plane-wave PAW calculations in VASP 6.6.1 (our patched build) of ordered supercells with the undoped lattice, on r²SCAN's structures (with rVV10 in a layered host), with no spin–orbit coupling. Our own script unfolds their bands onto the host's. None of these functionals has the carriers' dynamical screening, which narrows a real doped crystal's gap, and only the hybrid has part of their exchange. The gap's narrowing by carriers missed our check: for Si in β-Ga₂O₃ and Zn in GaAs, HSE06 gave only about 12% of that inferred from measurements, and the meta-GGAs about 5%. For 11 isovalent dopants in tetrahedral hosts and In₂O₃, HSE06's change of gap, with the lattice free, always had the measured sign, and a median error of 0.02 eV, or 18% (15 to 34% in the meta-GGAs). It missed our check on the differences between one host's dopants. The array's shape matters. For 147 dopants in two shapes of cell, scaled to one concentration, r²SCAN's change of gap differed by a median of 0.012 eV (28% of it), and for one in ten by over 0.04 eV, or more than its own size. The edges are the host's own, at Γ and at 0.53 of the way from Γ to K, and each is the mean of any states that the dopant splits, at one k-point of the cell. Its own states, a split-off one or another valley may lie further into the gap."], "members": [{"member": "C", "note": "In HSE06, r²SCAN, TASK and LAK a band edge isn't well defined."}, {"member": "N", "note": "In HSE06 its carriers are neither clearly free nor clearly bound. In HSE06 a band edge isn't well defined. In r²SCAN, TASK and LAK it mixes so much with the band that its mass is rough.", "r²SCAN": -0.104, "TASK": -0.123, "LAK": -0.109}, {"member": "F", "note": "It lowers its site's symmetry to the point group m. Another site or form lies close, and the other methods might prefer it. In r²SCAN, TASK and LAK it has a moment. In r²SCAN, TASK and LAK other states lie between the host's edges, so the cell's own gap is narrower.", "r²SCAN": 0.0, "TASK": 0.014, "LAK": 0.004}, {"member": "Si", "note": "In HSE06, r²SCAN, TASK and LAK a band edge isn't well defined."}, {"member": "P", "HSE06": -0.134, "r²SCAN": -0.073, "TASK": -0.09, "LAK": -0.077}, {"member": "Cl", "note": "Another site or form lies close, and the other methods might prefer it. In TASK and LAK it has a moment. In TASK and LAK its carriers are neither clearly free nor clearly bound. In TASK a band edge isn't well defined.", "r²SCAN": -0.052, "LAK": -0.042}, {"member": "Ge", "note": "Another site or form lies close, and the other methods might prefer it. In r²SCAN, TASK and LAK it has a moment. In r²SCAN its carriers are neither clearly free nor clearly bound. In TASK and LAK other states lie between the host's edges, so the cell's own gap is narrower.", "r²SCAN": -0.053, "TASK": -0.06, "LAK": -0.054}, {"member": "As", "HSE06": -0.096, "r²SCAN": -0.058, "TASK": -0.074, "LAK": -0.064}, {"member": "Se", "HSE06": -0.011, "r²SCAN": -0.008, "TASK": -0.009, "LAK": -0.007}, {"member": "Br", "note": "In TASK and LAK it has a moment. In r²SCAN, TASK and LAK its carriers are neither clearly free nor clearly bound. In TASK a band edge isn't well defined.", "r²SCAN": -0.067, "LAK": -0.057}, {"member": "Sb", "HSE06": -0.112, "r²SCAN": -0.067, "TASK": -0.088, "LAK": -0.082}, {"member": "Te", "HSE06": -0.042, "r²SCAN": -0.034, "TASK": -0.041, "LAK": -0.034}, {"member": "I", "note": "In r²SCAN, TASK and LAK its carriers are neither clearly free nor clearly bound.", "r²SCAN": -0.083, "TASK": -0.096, "LAK": -0.078}], "agreement": {"margin": 0.01, "all methods": {"on_each_member's_sign": {"agree": 9, "disagree": 0, "too_close_to_tell": 2}, "on_each_pair's_order": {"agree": 42, "disagree": 0, "too_close_to_tell": 13}}, "LAK against r²SCAN": {"on_each_member's_sign": {"agree": 9, "disagree": 0, "too_close_to_tell": 2}, "on_each_pair's_order": {"agree": 42, "disagree": 0, "too_close_to_tell": 13}, "mean_difference": -9.09e-05, "mean_absolute_difference_as_percent_of_the_mean_size": 10.2, "mean_absolute_difference_in_changes_between_members_as_percent_of_their_mean_size": 24.2}, "TASK against r²SCAN": {"on_each_member's_sign": {"agree": 7, "disagree": 0, "too_close_to_tell": 2}, "on_each_pair's_order": {"agree": 30, "disagree": 0, "too_close_to_tell": 6}, "mean_difference": -0.00967, "mean_absolute_difference_as_percent_of_the_mean_size": 24.0, "mean_absolute_difference_in_changes_between_members_as_percent_of_their_mean_size": 30.4}, "HSE06 against r²SCAN": {"on_each_member's_sign": {"agree": 4, "disagree": 0, "too_close_to_tell": 1}, "on_each_pair's_order": {"agree": 8, "disagree": 0, "too_close_to_tell": 2}, "mean_difference": -0.031, "mean_absolute_difference_as_percent_of_the_mean_size": 64.6, "mean_absolute_difference_in_changes_between_members_as_percent_of_their_mean_size": 93.9}}}, {"quantity": "the change in the gap once the lattice is free, in eV", "methods_and_checks": ["Plane-wave PAW calculations in VASP 6.6.1 (our patched build) of ordered supercells with the undoped lattice, on r²SCAN's structures (with rVV10 in a layered host), with no spin–orbit coupling. Our own script unfolds their bands onto the host's. None of these functionals has the carriers' dynamical screening, which narrows a real doped crystal's gap, and only the hybrid has part of their exchange. The gap's narrowing by carriers missed our check: for Si in β-Ga₂O₃ and Zn in GaAs, HSE06 gave only about 12% of that inferred from measurements, and the meta-GGAs about 5%. For 11 isovalent dopants in tetrahedral hosts and In₂O₃, HSE06's change of gap, with the lattice free, always had the measured sign, and a median error of 0.02 eV, or 18% (15 to 34% in the meta-GGAs). It missed our check on the differences between one host's dopants. The array's shape matters. For 147 dopants in two shapes of cell, scaled to one concentration, r²SCAN's change of gap differed by a median of 0.012 eV (28% of it), and for one in ten by over 0.04 eV, or more than its own size. The edges are the host's own, at Γ and at 0.53 of the way from Γ to K, and each is the mean of any states that the dopant splits, at one k-point of the cell. Its own states, a split-off one or another valley may lie further into the gap. To that is added the undoped host's change of gap, in r²SCAN+rVV10, under the strain that would free the doped cell."], "members": [{"member": "C", "note": "In HSE06, r²SCAN, TASK and LAK a band edge isn't well defined."}, {"member": "N", "note": "In HSE06 its carriers are neither clearly free nor clearly bound. In HSE06 a band edge isn't well defined. In r²SCAN, TASK and LAK it mixes so much with the band that its mass is rough.", "r²SCAN": -0.128, "TASK": -0.148, "LAK": -0.133}, {"member": "F", "note": "It lowers its site's symmetry to the point group m. Another site or form lies close, and the other methods might prefer it. In r²SCAN, TASK and LAK it has a moment. In r²SCAN, TASK and LAK other states lie between the host's edges, so the cell's own gap is narrower.", "r²SCAN": -0.002, "TASK": 0.011, "LAK": 0.001}, {"member": "Si", "note": "In HSE06, r²SCAN, TASK and LAK a band edge isn't well defined."}, {"member": "P", "HSE06": -0.179, "r²SCAN": -0.118, "TASK": -0.135, "LAK": -0.122}, {"member": "Cl", "note": "Another site or form lies close, and the other methods might prefer it. In TASK and LAK it has a moment. In TASK and LAK its carriers are neither clearly free nor clearly bound. In TASK a band edge isn't well defined.", "r²SCAN": -0.055, "LAK": -0.045}, {"member": "Ge", "note": "Another site or form lies close, and the other methods might prefer it. In r²SCAN, TASK and LAK it has a moment. In r²SCAN its carriers are neither clearly free nor clearly bound. In TASK and LAK other states lie between the host's edges, so the cell's own gap is narrower.", "r²SCAN": -0.026, "TASK": -0.033, "LAK": -0.027}, {"member": "As", "HSE06": -0.133, "r²SCAN": -0.095, "TASK": -0.112, "LAK": -0.102}, {"member": "Se", "HSE06": -0.002, "r²SCAN": 0.001, "TASK": -0.001, "LAK": 0.002}, {"member": "Br", "note": "In TASK and LAK it has a moment. In r²SCAN, TASK and LAK its carriers are neither clearly free nor clearly bound. In TASK a band edge isn't well defined.", "r²SCAN": -0.056, "LAK": -0.047}, {"member": "Sb", "HSE06": -0.108, "r²SCAN": -0.063, "TASK": -0.084, "LAK": -0.078}, {"member": "Te", "HSE06": 0.001, "r²SCAN": 0.009, "TASK": 0.003, "LAK": 0.009}, {"member": "I", "note": "In r²SCAN, TASK and LAK its carriers are neither clearly free nor clearly bound.", "r²SCAN": -0.034, "TASK": -0.048, "LAK": -0.029}], "agreement": {"margin": 0.01, "all methods": {"on_each_member's_sign": {"agree": 8, "disagree": 0, "too_close_to_tell": 3}, "on_each_pair's_order": {"agree": 47, "disagree": 0, "too_close_to_tell": 8}}, "LAK against r²SCAN": {"on_each_member's_sign": {"agree": 8, "disagree": 0, "too_close_to_tell": 3}, "on_each_pair's_order": {"agree": 47, "disagree": 0, "too_close_to_tell": 8}, "mean_difference": -0.000364, "mean_absolute_difference_as_percent_of_the_mean_size": 10.2, "mean_absolute_difference_in_changes_between_members_as_percent_of_their_mean_size": 15.3}, "TASK against r²SCAN": {"on_each_member's_sign": {"agree": 6, "disagree": 0, "too_close_to_tell": 3}, "on_each_pair's_order": {"agree": 31, "disagree": 0, "too_close_to_tell": 5}, "mean_difference": -0.0101, "mean_absolute_difference_as_percent_of_the_mean_size": 24.6, "mean_absolute_difference_in_changes_between_members_as_percent_of_their_mean_size": 19.7}, "HSE06 against r²SCAN": {"on_each_member's_sign": {"agree": 3, "disagree": 0, "too_close_to_tell": 2}, "on_each_pair's_order": {"agree": 9, "disagree": 0, "too_close_to_tell": 1}, "mean_difference": -0.031, "mean_absolute_difference_as_percent_of_the_mean_size": 54.2, "mean_absolute_difference_in_changes_between_members_as_percent_of_their_mean_size": 43.7}}}, {"quantity": "the lattice's mean linear strain over the dopants' density, in Å³", "methods_and_checks": [{"for": ["C", "N", "F", "Si", "P", "Ge", "As", "Se", "Br", "Sb", "Te", "I"], "about": "r²SCAN+rVV10 in VASP 6.6.1 (our patched build): the stress of an ordered supercell, relaxed at the undoped lattice, over the host's stiffness. Against measured lattices, for 17 dopants in Si, Ge, diamond, GaAs, GaSb and two oxides, the median error in the strain over the dopants' density was 0.25 Å³, or 9%, with every sign right, which passed our check. In those oxides, Nb's in SrTiO₃ was 1% too large, and Sn's in In₂O₃ 37% too small. It has no layered host."}, {"for": ["Cl"], "about": "r²SCAN+rVV10 in VASP 6.6.1 (our patched build): the stress of an ordered supercell, relaxed at the undoped lattice, over the host's stiffness. Against measured lattices, for 17 dopants in Si, Ge, diamond, GaAs, GaSb and two oxides, the median error in the strain over the dopants' density was 0.25 Å³, or 9%, with every sign right, which passed our check. In those oxides, Nb's in SrTiO₃ was 1% too large, and Sn's in In₂O₃ 37% too small. It has no layered host. "}], "members": [{"member": "C", "note": "In HSE06, r²SCAN, TASK and LAK a band edge isn't well defined.", "r²SCAN+rVV10": -1.09}, {"member": "N", "note": "In HSE06 its carriers are neither clearly free nor clearly bound. In HSE06 a band edge isn't well defined. In r²SCAN, TASK and LAK it mixes so much with the band that its mass is rough.", "r²SCAN+rVV10": -2.91}, {"member": "F", "note": "It lowers its site's symmetry to the point group m. Another site or form lies close, and the other methods might prefer it. In r²SCAN, TASK and LAK it has a moment. In r²SCAN, TASK and LAK other states lie between the host's edges, so the cell's own gap is narrower.", "r²SCAN+rVV10": -1.15}, {"member": "Si", "note": "In HSE06, r²SCAN, TASK and LAK a band edge isn't well defined.", "r²SCAN+rVV10": -1.97}, {"member": "P", "r²SCAN+rVV10": -2.0}, {"member": "Cl", "note": "Another site or form lies close, and the other methods might prefer it. In TASK and LAK it has a moment. In TASK and LAK its carriers are neither clearly free nor clearly bound. In TASK a band edge isn't well defined.", "r²SCAN+rVV10": -0.69}, {"member": "Ge", "note": "Another site or form lies close, and the other methods might prefer it. In r²SCAN, TASK and LAK it has a moment. In r²SCAN its carriers are neither clearly free nor clearly bound. In TASK and LAK other states lie between the host's edges, so the cell's own gap is narrower.", "r²SCAN+rVV10": 1.4}, {"member": "As", "r²SCAN+rVV10": -0.91}, {"member": "Se", "r²SCAN+rVV10": 1.49}, {"member": "Br", "note": "In TASK and LAK it has a moment. In r²SCAN, TASK and LAK its carriers are neither clearly free nor clearly bound. In TASK a band edge isn't well defined.", "r²SCAN+rVV10": 1.1}, {"member": "Sb", "r²SCAN+rVV10": 3.11}, {"member": "Te", "r²SCAN+rVV10": 5.44}, {"member": "I", "note": "In r²SCAN, TASK and LAK its carriers are neither clearly free nor clearly bound.", "r²SCAN+rVV10": 5.23}]}, {"quantity": "the strain across c over the dopants' density, in Å³", "methods_and_checks": [{"for": ["C", "N", "F", "Si", "P", "Ge", "As", "Se", "Br", "Sb", "Te", "I"], "about": "r²SCAN+rVV10 in VASP 6.6.1 (our patched build): the stress of an ordered supercell, relaxed at the undoped lattice, over the host's stiffness. Against measured lattices, for 17 dopants in Si, Ge, diamond, GaAs, GaSb and two oxides, the median error in the strain over the dopants' density was 0.25 Å³, or 9%, with every sign right, which passed our check. In those oxides, Nb's in SrTiO₃ was 1% too large, and Sn's in In₂O₃ 37% too small. It has no layered host."}, {"for": ["Cl"], "about": "r²SCAN+rVV10 in VASP 6.6.1 (our patched build): the stress of an ordered supercell, relaxed at the undoped lattice, over the host's stiffness. Against measured lattices, for 17 dopants in Si, Ge, diamond, GaAs, GaSb and two oxides, the median error in the strain over the dopants' density was 0.25 Å³, or 9%, with every sign right, which passed our check. In those oxides, Nb's in SrTiO₃ was 1% too large, and Sn's in In₂O₃ 37% too small. It has no layered host. "}], "members": [{"member": "C", "note": "In HSE06, r²SCAN, TASK and LAK a band edge isn't well defined.", "r²SCAN+rVV10": 0.2}, {"member": "N", "note": "In HSE06 its carriers are neither clearly free nor clearly bound. In HSE06 a band edge isn't well defined. In r²SCAN, TASK and LAK it mixes so much with the band that its mass is rough.", "r²SCAN+rVV10": -1.2}, {"member": "F", "note": "It lowers its site's symmetry to the point group m. Another site or form lies close, and the other methods might prefer it. In r²SCAN, TASK and LAK it has a moment. In r²SCAN, TASK and LAK other states lie between the host's edges, so the cell's own gap is narrower.", "r²SCAN+rVV10": -1.29}, {"member": "Si", "note": "In HSE06, r²SCAN, TASK and LAK a band edge isn't well defined.", "r²SCAN+rVV10": 3.54}, {"member": "P", "r²SCAN+rVV10": 2.35}, {"member": "Cl", "note": "Another site or form lies close, and the other methods might prefer it. In TASK and LAK it has a moment. In TASK and LAK its carriers are neither clearly free nor clearly bound. In TASK a band edge isn't well defined.", "r²SCAN+rVV10": -0.55}, {"member": "Ge", "note": "Another site or form lies close, and the other methods might prefer it. In r²SCAN, TASK and LAK it has a moment. In r²SCAN its carriers are neither clearly free nor clearly bound. In TASK and LAK other states lie between the host's edges, so the cell's own gap is narrower.", "r²SCAN+rVV10": -1.22}, {"member": "As", "r²SCAN+rVV10": 3.02}, {"member": "Se", "r²SCAN+rVV10": 1.0}, {"member": "Br", "note": "In TASK and LAK it has a moment. In r²SCAN, TASK and LAK its carriers are neither clearly free nor clearly bound. In TASK a band edge isn't well defined.", "r²SCAN+rVV10": 0.32}, {"member": "Sb", "r²SCAN+rVV10": 3.72}, {"member": "Te", "r²SCAN+rVV10": 2.45}, {"member": "I", "note": "In r²SCAN, TASK and LAK its carriers are neither clearly free nor clearly bound.", "r²SCAN+rVV10": 1.56}]}, {"quantity": "the strain along c over the dopants' density, in Å³", "methods_and_checks": [{"for": ["C", "N", "F", "Si", "P", "Ge", "As", "Se", "Br", "Sb", "Te", "I"], "about": "r²SCAN+rVV10 in VASP 6.6.1 (our patched build): the stress of an ordered supercell, relaxed at the undoped lattice, over the host's stiffness. Against measured lattices, for 17 dopants in Si, Ge, diamond, GaAs, GaSb and two oxides, the median error in the strain over the dopants' density was 0.25 Å³, or 9%, with every sign right, which passed our check. In those oxides, Nb's in SrTiO₃ was 1% too large, and Sn's in In₂O₃ 37% too small. It has no layered host."}, {"for": ["Cl"], "about": "r²SCAN+rVV10 in VASP 6.6.1 (our patched build): the stress of an ordered supercell, relaxed at the undoped lattice, over the host's stiffness. Against measured lattices, for 17 dopants in Si, Ge, diamond, GaAs, GaSb and two oxides, the median error in the strain over the dopants' density was 0.25 Å³, or 9%, with every sign right, which passed our check. In those oxides, Nb's in SrTiO₃ was 1% too large, and Sn's in In₂O₃ 37% too small. It has no layered host. "}], "members": [{"member": "C", "note": "In HSE06, r²SCAN, TASK and LAK a band edge isn't well defined.", "r²SCAN+rVV10": -3.67}, {"member": "N", "note": "In HSE06 its carriers are neither clearly free nor clearly bound. In HSE06 a band edge isn't well defined. In r²SCAN, TASK and LAK it mixes so much with the band that its mass is rough.", "r²SCAN+rVV10": -6.34}, {"member": "F", "note": "It lowers its site's symmetry to the point group m. Another site or form lies close, and the other methods might prefer it. In r²SCAN, TASK and LAK it has a moment. In r²SCAN, TASK and LAK other states lie between the host's edges, so the cell's own gap is narrower.", "r²SCAN+rVV10": -0.86}, {"member": "Si", "note": "In HSE06, r²SCAN, TASK and LAK a band edge isn't well defined.", "r²SCAN+rVV10": -13.01}, {"member": "P", "r²SCAN+rVV10": -10.7}, {"member": "Cl", "note": "Another site or form lies close, and the other methods might prefer it. In TASK and LAK it has a moment. In TASK and LAK its carriers are neither clearly free nor clearly bound. In TASK a band edge isn't well defined.", "r²SCAN+rVV10": -0.95}, {"member": "Ge", "note": "Another site or form lies close, and the other methods might prefer it. In r²SCAN, TASK and LAK it has a moment. In r²SCAN its carriers are neither clearly free nor clearly bound. In TASK and LAK other states lie between the host's edges, so the cell's own gap is narrower.", "r²SCAN+rVV10": 6.64}, {"member": "As", "r²SCAN+rVV10": -8.77}, {"member": "Se", "r²SCAN+rVV10": 2.46}, {"member": "Br", "note": "In TASK and LAK it has a moment. In r²SCAN, TASK and LAK its carriers are neither clearly free nor clearly bound. In TASK a band edge isn't well defined.", "r²SCAN+rVV10": 2.67}, {"member": "Sb", "r²SCAN+rVV10": 1.87}, {"member": "Te", "r²SCAN+rVV10": 11.4}, {"member": "I", "note": "In r²SCAN, TASK and LAK its carriers are neither clearly free nor clearly bound.", "r²SCAN+rVV10": 12.59}]}, {"quantity": "the Fermi level's depth into the valence band, in eV", "methods_and_checks": ["Plane-wave PAW calculations in VASP 6.6.1 (our patched build) of ordered supercells with the undoped lattice, on r²SCAN's structures (with rVV10 in a layered host), with no spin–orbit coupling. Our own script unfolds their bands onto the host's. The rise of the absorption edge, or of the Fermi level over the valence edge, missed our check: for 10 donors in oxides and GaN, HSE06's was always above the measured one, by a median of 0.24 eV, or 82%, and the meta-GGAs' by 0.23 to 0.29 eV. It had the right order in 39 of the 41 pairs of one lab's samples that differ by over 0.05 eV. Between two shapes of cell, for 120 donors and acceptors in r²SCAN, the dopant's effect on the Fermi level differed by a median of 0.006 eV (2% of its depth), and for one in ten by over 0.04 eV (9%). Its effect on the mass differed by under 4% of the mass for nine in ten. "], "members": [{"member": "N", "note": "In HSE06 its carriers are neither clearly free nor clearly bound. In HSE06 a band edge isn't well defined. In r²SCAN, TASK and LAK it mixes so much with the band that its mass is rough."}, {"member": "P", "HSE06": 0.442, "r²SCAN": 0.397, "TASK": 0.412, "LAK": 0.412}, {"member": "As", "HSE06": 0.452, "r²SCAN": 0.403, "TASK": 0.419, "LAK": 0.417}], "agreement": {"margin": 0.03, "all methods": {"on_each_member's_sign": {"agree": 2, "disagree": 0}, "on_each_pair's_order": {"agree": 0, "disagree": 0, "too_close_to_tell": 1}}, "r²SCAN against HSE06": {"on_each_member's_sign": {"agree": 2, "disagree": 0}, "on_each_pair's_order": {"agree": 0, "disagree": 0, "too_close_to_tell": 1}, "mean_difference": -0.047, "mean_absolute_difference_as_percent_of_the_mean_size": 10.5, "mean_absolute_difference_in_changes_between_members_as_percent_of_their_mean_size": null}, "TASK against HSE06": {"on_each_member's_sign": {"agree": 2, "disagree": 0}, "on_each_pair's_order": {"agree": 0, "disagree": 0, "too_close_to_tell": 1}, "mean_difference": -0.0315, "mean_absolute_difference_as_percent_of_the_mean_size": 7.0, "mean_absolute_difference_in_changes_between_members_as_percent_of_their_mean_size": null}, "LAK against HSE06": {"on_each_member's_sign": {"agree": 2, "disagree": 0}, "on_each_pair's_order": {"agree": 0, "disagree": 0, "too_close_to_tell": 1}, "mean_difference": -0.0325, "mean_absolute_difference_as_percent_of_the_mean_size": 7.3, "mean_absolute_difference_in_changes_between_members_as_percent_of_their_mean_size": null}}}, {"quantity": "the holes' optical mass, in free electron masses", "methods_and_checks": ["Plane-wave PAW calculations in VASP 6.6.1 (our patched build) of ordered supercells with the undoped lattice, on r²SCAN's structures (with rVV10 in a layered host), with no spin–orbit coupling. Our own script unfolds their bands onto the host's. The masses missed our check against measured plasma energies: for 10 pairs of host and dopant, HSE06's median error was 32%, and the meta-GGAs' 19 to 34%. In HSE06, Mo in In₂O₃ got no mass, and counts as a miss. P in Ge was within 1%, Sn in In₂O₃ about 10% too light, C in GaAs 45% too heavy, and Nb in SrTiO₃ 65% too light. Two labs' masses for Al in ZnO themselves differ by a factor of 1.8. Between two shapes of cell, for 120 donors and acceptors in r²SCAN, the dopant's effect on the Fermi level differed by a median of 0.006 eV (2% of its depth), and for one in ten by over 0.04 eV (9%). Its effect on the mass differed by under 4% of the mass for nine in ten."], "members": [{"member": "N", "note": "In HSE06 its carriers are neither clearly free nor clearly bound. In HSE06 a band edge isn't well defined. In r²SCAN, TASK and LAK it mixes so much with the band that its mass is rough.", "r²SCAN": 0.873, "TASK": 0.816, "LAK": 0.84}, {"member": "P", "HSE06": 0.725, "r²SCAN": 0.808, "TASK": 0.772, "LAK": 0.781}, {"member": "As", "HSE06": 0.723, "r²SCAN": 0.799, "TASK": 0.763, "LAK": 0.778}, {"member": "Sb", "HSE06": 0.807, "r²SCAN": 0.907, "TASK": 0.87, "LAK": 0.866}], "agreement": {"margin": 0.07, "all methods": {"on_each_member's_sign": {"agree": 4, "disagree": 0}, "on_each_pair's_order": {"agree": 2, "disagree": 0, "too_close_to_tell": 4}}, "TASK against r²SCAN": {"on_each_member's_sign": {"agree": 4, "disagree": 0}, "on_each_pair's_order": {"agree": 2, "disagree": 0, "too_close_to_tell": 4}, "mean_difference": -0.0415, "mean_absolute_difference_as_percent_of_the_mean_size": 4.9, "mean_absolute_difference_in_changes_between_members_as_percent_of_their_mean_size": null}, "LAK against r²SCAN": {"on_each_member's_sign": {"agree": 4, "disagree": 0}, "on_each_pair's_order": {"agree": 2, "disagree": 0, "too_close_to_tell": 4}, "mean_difference": -0.0305, "mean_absolute_difference_as_percent_of_the_mean_size": 3.6, "mean_absolute_difference_in_changes_between_members_as_percent_of_their_mean_size": null}, "HSE06 against r²SCAN": {"on_each_member's_sign": {"agree": 3, "disagree": 0}, "on_each_pair's_order": {"agree": 2, "disagree": 0, "too_close_to_tell": 1}, "mean_difference": -0.0863, "mean_absolute_difference_as_percent_of_the_mean_size": 10.3, "mean_absolute_difference_in_changes_between_members_as_percent_of_their_mean_size": 22.2}}}, {"quantity": "the holes' optical mass over that of the undoped host's rigid bands with as many, less one, in %", "methods_and_checks": ["Plane-wave PAW calculations in VASP 6.6.1 (our patched build) of ordered supercells with the undoped lattice, on r²SCAN's structures (with rVV10 in a layered host), with no spin–orbit coupling. Our own script unfolds their bands onto the host's. Between two shapes of cell, for 120 donors and acceptors in r²SCAN, the dopant's effect on the Fermi level differed by a median of 0.006 eV (2% of its depth), and for one in ten by over 0.04 eV (9%). Its effect on the mass differed by under 4% of the mass for nine in ten."], "members": [{"member": "N", "note": "In HSE06 its carriers are neither clearly free nor clearly bound. In HSE06 a band edge isn't well defined. In r²SCAN, TASK and LAK it mixes so much with the band that its mass is rough.", "r²SCAN": 13.0, "TASK": 10.0, "LAK": 11.0}, {"member": "P", "HSE06": 1.0, "r²SCAN": 5.0, "TASK": 4.0, "LAK": 3.0}, {"member": "As", "HSE06": 0.0, "r²SCAN": 4.0, "TASK": 3.0, "LAK": 3.0}, {"member": "Sb", "HSE06": 12.0, "r²SCAN": 18.0, "TASK": 17.0, "LAK": 15.0}], "agreement": {"margin": 8.0, "all methods": {"on_each_member's_sign": {"agree": 2, "disagree": 0, "too_close_to_tell": 2}, "on_each_pair's_order": {"agree": 2, "disagree": 0, "too_close_to_tell": 4}}, "TASK against r²SCAN": {"on_each_member's_sign": {"agree": 2, "disagree": 0, "too_close_to_tell": 2}, "on_each_pair's_order": {"agree": 2, "disagree": 0, "too_close_to_tell": 4}, "mean_difference": -1.5, "mean_absolute_difference_as_percent_of_the_mean_size": 15.0, "mean_absolute_difference_in_changes_between_members_as_percent_of_their_mean_size": 12.0}, "LAK against r²SCAN": {"on_each_member's_sign": {"agree": 2, "disagree": 0, "too_close_to_tell": 2}, "on_each_pair's_order": {"agree": 2, "disagree": 0, "too_close_to_tell": 4}, "mean_difference": -2.0, "mean_absolute_difference_as_percent_of_the_mean_size": 20.0, "mean_absolute_difference_in_changes_between_members_as_percent_of_their_mean_size": 12.0}, "HSE06 against r²SCAN": {"on_each_member's_sign": {"agree": 1, "disagree": 0, "too_close_to_tell": 2}, "on_each_pair's_order": {"agree": 2, "disagree": 0, "too_close_to_tell": 1}, "mean_difference": -4.67, "mean_absolute_difference_as_percent_of_the_mean_size": 51.9, "mean_absolute_difference_in_changes_between_members_as_percent_of_their_mean_size": 14.3}}}, {"quantity": "the scattering potential for holes, in eV Å³", "methods_and_checks": ["Plane-wave PAW calculations in VASP 6.6.1 (our patched build) of ordered supercells with the undoped lattice, on r²SCAN's structures (with rVV10 in a layered host), with no spin–orbit coupling. Our own script unfolds their bands onto the host's. The array folds host states near the valence edge onto each other, and the dopant's self-consistent potential mixes them. The scattering potential is the root-mean-square matrix element between those that first become nearly level, about 0.67 eV from the edge and 0.66 Å⁻¹ apart, times the cell's volume. Where a second band is nearly level at the same wavevector, the mean includes the element with it too, which may be zero by symmetry. In the Born approximation the rate of scattering between them goes as its square. It isn't a mobility, and says nothing of scattering between other states. It's left out where the dopant mixes them strongly with further levels. It hasn't been checked against measurements."], "members": [{"member": "P", "HSE06": 120.0, "r²SCAN": 99.0, "TASK": 110.0, "LAK": 95.0}, {"member": "As", "HSE06": 50.0, "r²SCAN": 44.0, "TASK": 44.0, "LAK": 44.0}], "agreement": {"margin": 10.0, "all methods": {"on_each_member's_sign": {"agree": 2, "disagree": 0}, "on_each_pair's_order": {"agree": 1, "disagree": 0}}, "r²SCAN against HSE06": {"on_each_member's_sign": {"agree": 2, "disagree": 0}, "on_each_pair's_order": {"agree": 1, "disagree": 0}, "mean_difference": -13.5, "mean_absolute_difference_as_percent_of_the_mean_size": 15.9, "mean_absolute_difference_in_changes_between_members_as_percent_of_their_mean_size": 21.4}, "TASK against HSE06": {"on_each_member's_sign": {"agree": 2, "disagree": 0}, "on_each_pair's_order": {"agree": 1, "disagree": 0}, "mean_difference": -8.0, "mean_absolute_difference_as_percent_of_the_mean_size": 9.4, "mean_absolute_difference_in_changes_between_members_as_percent_of_their_mean_size": 5.7}, "LAK against HSE06": {"on_each_member's_sign": {"agree": 2, "disagree": 0}, "on_each_pair's_order": {"agree": 1, "disagree": 0}, "mean_difference": -15.5, "mean_absolute_difference_as_percent_of_the_mean_size": 18.2, "mean_absolute_difference_in_changes_between_members_as_percent_of_their_mean_size": 27.1}}}, {"quantity": "the scattering potential for electrons, in eV Å³", "methods_and_checks": ["Plane-wave PAW calculations in VASP 6.6.1 (our patched build) of ordered supercells with the undoped lattice, on r²SCAN's structures (with rVV10 in a layered host), with no spin–orbit coupling. Our own script unfolds their bands onto the host's. The array folds host states near the conduction edge onto each other, and the dopant's self-consistent potential mixes them. The scattering potential is the root-mean-square matrix element between those that first become nearly level, about 0.00 eV from the edge and 0.66 Å⁻¹ apart, times the cell's volume. Where a second band is nearly level at the same wavevector, the mean includes the element with it too, which may be zero by symmetry. In the Born approximation the rate of scattering between them goes as its square. It isn't a mobility, and says nothing of scattering between other states. It's left out where the dopant mixes them strongly with further levels. It hasn't been checked against measurements."], "members": [{"member": "Cl", "note": "Another site or form lies close, and the other methods might prefer it. In TASK and LAK it has a moment. In TASK and LAK its carriers are neither clearly free nor clearly bound. In TASK a band edge isn't well defined.", "r²SCAN": 45.0}, {"member": "Se", "HSE06": 7.0, "r²SCAN": 6.0, "TASK": 6.0, "LAK": 6.0}, {"member": "Br", "note": "In TASK and LAK it has a moment. In r²SCAN, TASK and LAK its carriers are neither clearly free nor clearly bound. In TASK a band edge isn't well defined.", "r²SCAN": 52.0, "LAK": 54.0}, {"member": "Te", "HSE06": 23.0, "r²SCAN": 21.0, "TASK": 19.0, "LAK": 20.0}, {"member": "I", "note": "In r²SCAN, TASK and LAK its carriers are neither clearly free nor clearly bound.", "r²SCAN": 63.0, "TASK": 67.0, "LAK": 63.0}], "agreement": {"margin": 10.0, "all methods": {"on_each_member's_sign": {"agree": 3, "disagree": 0, "too_close_to_tell": 1}, "on_each_pair's_order": {"agree": 5, "disagree": 0, "too_close_to_tell": 1}}, "LAK against r²SCAN": {"on_each_member's_sign": {"agree": 3, "disagree": 0, "too_close_to_tell": 1}, "on_each_pair's_order": {"agree": 5, "disagree": 0, "too_close_to_tell": 1}, "mean_difference": 0.25, "mean_absolute_difference_as_percent_of_the_mean_size": 2.1, "mean_absolute_difference_in_changes_between_members_as_percent_of_their_mean_size": 4.5}, "TASK against r²SCAN": {"on_each_member's_sign": {"agree": 2, "disagree": 0, "too_close_to_tell": 1}, "on_each_pair's_order": {"agree": 3, "disagree": 0}, "mean_difference": 0.667, "mean_absolute_difference_as_percent_of_the_mean_size": 6.7, "mean_absolute_difference_in_changes_between_members_as_percent_of_their_mean_size": 10.5}, "HSE06 against r²SCAN": {"on_each_member's_sign": {"agree": 1, "disagree": 0, "too_close_to_tell": 1}, "on_each_pair's_order": {"agree": 1, "disagree": 0}, "mean_difference": 1.5, "mean_absolute_difference_as_percent_of_the_mean_size": 11.1, "mean_absolute_difference_in_changes_between_members_as_percent_of_their_mean_size": 6.7}}}]}